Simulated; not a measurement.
{"formula": "Y2O3", "space_group": "Ia-3", "property": "elastic stiffness", "method": {"name": "r²SCAN, from the stresses under strains of about 1% with the atoms relaxed, at 0 K", "program": "our DFT code", "known_error": "In our tests of r²SCAN on semiconductors and insulators without moments, the bulk modulus was typically 6% from the measured one (167 crystals), and the shear modulus 4%, mostly too high (57)."}, "notes": ["The constants are the independent ones, in Voigt's notation.", "The first three moduli are a polycrystal's, as Hill's means of Reuss's and Voigt's bounds, and they give the sound speeds and the Debye temperature. The hydrostatic bulk modulus is a single crystal's, in the limit of zero pressure. The minimum conductivity is Cahill's estimate of what vibrations alone would carry in the same solid fully disordered, at high temperature, and isn't the crystal's.", "An elastically stable crystal can still have unstable vibrations.", "The remaining notes are on the crystal's structure and ground state.", "The gap in r²SCAN is typically 20 to 30% too narrow, by our tests."], "caution": "The crystal's structure or ground state is in some doubt; see the notes after the results.", "structure": {"cell": {"a": 10.61}, "sites": [["Y", "8a", 0, 0, 0], ["Y", "24d", 0.2825, 0, 0.25], ["O", "48e", 0.0983, 0.1408, 0.6299]], "relaxed_in": "r²SCAN", "starting_structure": "a measured one from the Crystallography Open Database"}, "values": {"bulk_modulus_GPa": 149, "shear_modulus_GPa": 66.1, "young_modulus_GPa": 173, "poisson_ratio": 0.31, "elastically_stable": true, "elastic_constants_GPa": {"C11": 223, "C12": 112, "C44": 74.6}, "density_g_per_cm3": 5.02, "hydrostatic_bulk_modulus_GPa": 149, "bulk_modulus_bounds_GPa": [149, 149], "shear_modulus_bounds_GPa": [65.4, 66.9], "universal_anisotropy_index": 0.11, "bulk_over_shear_modulus": 2.25, "young_moduli_along_x_y_z_GPa": [148, 148, 148], "linear_compressibilities_along_x_y_z_per_TPa": [2.24, 2.24, 2.24], "longitudinal_sound_speed_km_per_s": 6.87, "transverse_sound_speed_km_per_s": 3.63, "mean_sound_speed_km_per_s": 4.06, "debye_temperature_K": 490, "minimum_lattice_thermal_conductivity_W_per_m_K": 1.3}, "measured": ["The measured bulk modulus is 149.5 GPa, at room temperature, by Brillouin spectroscopy, on a single crystal (Palko et al., 2001).", "The measured isotropic shear modulus is 66.3 GPa, at room temperature, from the elastic constants, on a single crystal (Palko et al., 2001).", "The measured isotropic Young's modulus is 173 GPa, at room temperature, by Brillouin spectroscopy, on a single crystal (Palko et al., 2001).", "The measured isotropic Poisson's ratio is 0.307, at room temperature, by Brillouin spectroscopy, on a single crystal (Palko et al., 2001).", "The measured hardness is 7.1 GPa, a Vickers hardness, under 9.8 N, by microindentation, on a dense polycrystal with 0.02 wt.% CaO (Yin et al., Materials, 2021).", "The measured longitudinal speed of sound is 6.88 km/s, at room temperature, by a pulse-echo method, on a polycrystal (Albayrak, thesis, 2009).", "The measured transverse speed of sound is 3.67 km/s, at room temperature, by a pulse-echo method, on a polycrystal (Albayrak, thesis, 2009).", "The measured elastic constants are C₁₁ = 223.6 GPa, C₁₂ = 112.4 GPa and C₄₄ = 74.6 GPa, at room temperature, by Brillouin spectroscopy, on a single crystal (Palko et al., 2001).", "Crystals usually soften as they warm, so a modulus that is measured at room temperature tends to lie below the true one at 0 K.", "A hardness depends on the load, and on the sample's defects and grain size.", "Measured: C12 112 GPa (cubic).", "Measured: C12 101 GPa (cubic, single crystal, 298 K).", "Measured: C44 67 GPa (cubic, single crystal, 298 K).", "Measured: Debye temperature 465 K (cubic, single crystal).", "Measured: Debye temperature 460 K (bixbyite).", "Measured: Debye temperature 460 K (approximate).", "Measured: Poisson's ratio 0.292 (cubic, polycrystal, 298 K, resonance).", "Measured: Poisson's ratio 0.29 (cubic, polycrystal).", "Measured: Poisson's ratio 0.299 (polycrystal, 99.7% dense, ultrasonic).", "Measured: Young's modulus 173 GPa (polycrystal, 293 K).", "Measured: Young's modulus 175 GPa (298 K).", "Measured: Young's modulus 165 GPa (cubic, ceramic).", "Measured: bulk modulus 148.9 GPa (polycrystal, 99.7% dense, ultrasonic).", "Measured: bulk modulus 150 GPa (cubic).", "Measured: density 5.01 g/cm³ (cubic, Mn2O3 type, X-ray cell dimensions).", "Measured: density 5 g/cm³ (cubic, theoretical density, X-ray and pycnometer).", "Measured: density 5.03 g/cm³ (cubic, X-ray density).", "Measured: longitudinal speed of sound 6.66 km/s (cubic, polycrystal, 298 K, resonance).", "Measured: longitudinal speed of sound 6.931 km/s (polycrystal, 99.7% dense, ultrasonic).", "Measured: shear modulus 66.3 GPa (cubic).", "Measured: shear modulus 67 GPa.", "Measured: transverse speed of sound 3.609 km/s (cubic, polycrystal, 298 K, resonance)."], "ground_state": {"method": "r²SCAN", "program": "our DFT code", "energy_above_hull_meV_per_atom": 0, "magnetic_order": "none"}, "notes_on_the_results": {"notes": ["The remaining notes are on the crystal's structure and ground state.", "Only estimates put some other structures of this formula higher, so one may still be lower. They rest partly on a stored DFT result in ABINIT's r²SCAN, shifted by a fit to the scale of our DFT code's r²SCAN, and partly on structures that a learned potential relaxed, and DFT didn't."]}, "run_times": {"this_property": ["Our DFT code, r²SCAN relaxation in a fixed cell for the elastic constants, 3 runs (40 atoms, 32 k-points): from 35 s (3 steps) to 76 s (5 steps) on 16 vCPUs, summing to 2.6 min."]}}